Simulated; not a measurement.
{"formula": "LuPO4", "space_group": "I4_1/amd", "property": "the elastic constants, and the bulk, shear and Young's moduli", "method": {"name": "small strains, starting from the crystal as relaxed in optB86b-vdW", "program": "VASP 6.6.1", "run_in": "optB86b-vdW", "as_run": ["VASP strained the relaxed crystal, in optB86b-vdW."], "in_general": "The cell is strained slightly along each independent direction, its atoms are relaxed, and the elastic constants are read from the stresses, in the ground state's own method and magnetic order. The moduli are Hill's means for a dense polycrystal at 0 K. They say how a perfect crystal gives at first, and nothing of when it yields or breaks. Our DFT code, VASP or ABINIT gives the forces and stresses, and our own scripts fit the constants to them. Outside our DFT code they also relax the atoms, and they correct VASP's stress for its cutoff."}, "notes": ["VASP strained the relaxed crystal, in optB86b-vdW."], "caution": "Some of these results are doubtful; see the notes after them.", "values": {"bulk_modulus_in_GPa": 156, "shear_modulus_in_GPa": 72, "Young's_modulus_in_GPa": 187}, "structure": {"origin_choice": 2, "cell": {"a": 6.815, "c": 5.982}, "sites": [["Lu", "4a", 0, 0.75, 0.125], ["P", "4b", 0, 0.25, 0.375], ["O", "16h", 0, 0.0728, 0.2121]], "relaxed_in": "optB86b-vdW", "starting_structure": "a measured one from the Crystallography Open Database"}, "notes_on_the_results": {"notes": ["Elastic constants in GPa (atoms relaxed under strains of about 1%, x along a and y in the plane of a and b): C₁₁ = 295, C₁₂ = 31.7, C₁₃ = 103, C₃₃ = 376, C₄₄ = 82.1, C₆₆ = 22.2.", "A polycrystal, by Hill's mean: bulk modulus 156 GPa, shear modulus 71.9 GPa, Young's modulus 187 GPa, Poisson's ratio 0.30. The crystal is so anisotropic that the mean is only a rough guide, since Reuss's and Voigt's bounds put the shear modulus between 57.9 and 85.9 GPa."]}, "run_times": {"this_calculation": ["The learned potential PET-OMat, finite-difference Hessian to precondition DFT's relaxation, 4 runs (12 atoms): 11 to 13 s each on 4 vCPUs (AMD EPYC), summing to 47 s.", "VASP, optB86b-vdW relaxation in a fixed cell for the elastic constants, 4 runs (12 atoms, 5×5×5 k-mesh): from 2.5 min (2 steps) to 4.5 min (3 steps) on 16 vCPUs (AMD EPYC), summing to 14 min.", "Together these used 3.7 vCPU-hours."]}}